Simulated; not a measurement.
{"formula": "V2O5", "space_group": "Fdd2", "property": "effective masses", "method": {"name": "r²SCAN without spin–orbit coupling or phonons, as the bare bands' conductivity masses, averaged over each edge's carriers at 300 K", "program": "The DFT code and BoltzTraP2 26.3.1", "known_error": "We have no test on bands as narrow as its holes', whose masses depend strongly on the functional, and whose real carriers often hop as small polarons, while in our tests the electrons' masses of 12 semiconductors were 8% off HSE06's."}, "notes": ["A carrier's mass is the harmonic mean over directions.", "The distance to the next band is the least at one k-point, among the states within 0.1 eV of the edge.", "Coordinates of k are in the reciprocal axes of the conventional cell.", "The remaining notes are on the crystal's structure and ground state.", "In our tests on thirteen oxides of pentavalent V, the gap in r²SCAN was from 13% narrower than the measured one to 30% wider, and more often wider."], "caution": "The crystal's structure or ground state is in some doubt; see the notes after the results.", "structure": {"cell": {"a": 10.146, "b": 19.975, "c": 5.525}, "sites": [["V", "16b", 0.0423, 0.0802, 0], ["O", "8a", 0, 0, 0.1127], ["O", "16b", 0.1018, 0.372, 0.4539], ["O", "16b", 0.1345, 0.3213, 0.0006]], "relaxed_in": "r²SCAN", "starting_structure": "a calculated one from the Alexandria database"}, "values": {"electron_mass_mₑ": 2.6, "electron_masses_by_direction_mₑ": {"along b": 1.8, "along a": 1.9, "along c": 14}, "electron_density_of_states_mass_mₑ": 5.2, "effective_density_of_conduction_states_at_300_K_per_cm3": 3e+20, "conduction_bottom_at": "near k = (0.39, 0, 0)", "distance_to_the_next_conduction_band_eV": 0.23, "hole_mass_mₑ": 11, "hole_masses_by_direction_mₑ": {"along c": 7.5, "along a": 10, "along b": 28}, "hole_density_of_states_mass_mₑ": 11, "effective_density_of_valence_states_at_300_K_per_cm3": 9e+20, "valence_top_at": "Γ", "distance_to_the_next_valence_band_eV": 0.0}, "ground_state": {"method": "r²SCAN", "program": "dft", "energy_above_hull_meV_per_atom": 52, "magnetic_order": "none"}, "notes_on_the_results": {"notes": ["The remaining notes are on the crystal's structure and ground state.", "The crystal lies 52 meV per atom above another structure of this formula, one from our own calculations in space group P4/n.", "Another structure of this formula, a measured one (COD 2020756) in space group Pmmn, lies 40 meV per atom below the crystal."]}, "run_times": {"this_property": ["r²SCAN single point with band energies, 5 runs (14 atoms, 48 k-points): from 10 s (bands at 51 k-points) to 25 s (bands at 320 k-points) on 16 vCPUs (AMD EPYC), summing to 88 s.", "r²SCAN single point with band energies, 2 runs (14 atoms, 48 k-points): 11 s (bands at 1 k-point) and 17 s (bands at 26 k-points) on 4 vCPUs (AMD EPYC).", "BoltzTraP2, band interpolation and Boltzmann transport (14 atoms, 8 bands, 531 irreducible k-points): 29 s on 4 vCPUs (AMD EPYC).", "Together these used 27 vCPU-minutes."]}}